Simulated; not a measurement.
{"formula": "BaGe2As2", "space_group": "P4_2mc", "property": "point defect", "of": {"defect": "N on As's site"}, "method": {"name": "r²SCAN+rVV10 supercell at one k-point, searched from several starting structures in PBEsol, corrected for its size, and set against HSE06's band edges", "program": "VASP 6.6.1, with our DFT code for the band edges and the permittivity, and pydefect 0.10.1 for the correction", "known_error": "This sort of defect wasn't checked systematically, but donors' levels deeper than 0.1 eV were 0.4 eV from measured ones on average, and anion vacancies' 0.6 eV; formation energies were 0.5 eV off for Schottky and Frenkel pairs, nearly all in halides, and a like calculation of neutral oxygen vacancies was 0.8 eV off."}, "notes": ["Charges from +2 to −2 were calculated, in a supercell of 60 atoms whose images lie 11.1 Å apart. There, at one mean-value k-point, away from Γ, VASP relaxed 14 defect structures with PBEsol, and then, with r²SCAN+rVV10, the best at each charge that the defect held. A relaxation stops, often at its first step in the second functional, once it is predicted to gain under 4 meV more in the first or 8 meV in the second, and that gain is counted. One that runs out of steps may have up to 50 meV left. The size correction (after Kumagai and Oba) uses a static permittivity of 17 to 21 by axis.", "N₂ is taken as no richer than at 1000 K and 1 bar, and all else is at 0 K.", "An electron that might trap itself beside it wasn't sought. Only the nearest neighbours are listed, so longer bonds may be left out."], "caution": "Some of these results are doubtful; see the notes after them.", "structure": {"cell": {"a": 7.815, "c": 8.663}, "sites": [["Ba", "2a", 0, 0, 0], ["Ba", "2c", 0, 0.5, 0.023], ["Ge", "4e", 0.1633, 0.5, 0.6076], ["Ge", "4e", 0.3346, 0.5, 0.3673], ["As", "8f", 0.2307, 0.2457, 0.7555]], "relaxed_in": "r²SCAN+rVV10", "starting_structure": "a measured one from the Crystallography Open Database"}, "values": {"host_band_gap_eV": 0.7, "stable_charges": [0], "transition_levels": [], "formation_energy_with_fermi_level_at_valence_band_top_eV": {"0": 1.67}, "formation_energy_with_fermi_level_in_mid_gap_eV": 1.67, "growth_for_these_energies": {"favours_the_defect": "most", "chemical_potentials_from_elements_at_0_K_eV": {"N": -1.03, "As": -0.39}, "in_equilibrium_with": ["elemental Ge", "N₂ gas at 1000 K and 1 bar", "solid Ba₂GeAs₂ from the Materials Project"]}}, "ground_state": {"method": "r²SCAN+rVV10", "program": "our DFT code", "energy_above_hull_meV_per_atom": 0, "magnetic_order": "none"}, "notes_on_the_results": {"notes": ["Aligned by the mean electrostatic potential, HSE06's valence-band top lies 0.15 eV below r²SCAN+rVV10's, and its conduction-band bottom 0.23 eV above r²SCAN+rVV10's, whose gap is 0.32 eV with the supercell's settings. Unless it is said below, a deep level stays put while those edges move, so its depth changes by that edge's shift.", "The defect is neutral at every Fermi level, with no level in the gap.", "At a charge of 0, it has 2 Ge at 1.89 Å, where As had 2 Ge at 2.42 Å, and lies 0.4 Å off the site.", "With the Fermi level at the valence-band top, the formation energy is 4.05 eV at a charge of +2 and 3.87 eV at +1. By these runs those charges are never stable, and in a larger cell the defect may not keep them.", "The remaining notes are on the crystal's structure and ground state.", "In r²SCAN+rVV10, a gap as narrow as this crystal's is often half the real one, or less."]}, "run_times": {"this_property": ["Our DFT code, r²SCAN single point, 2 runs (20 atoms): 18 s (3×3×3 k-mesh) and 43 s (5×5×5 k-mesh) on 4 vCPUs (AMD EPYC).", "Our DFT code, r²SCAN single point with band energies, 2 runs (20 atoms, 48 k-points): 18 s (bands at 16 k-points) and 30 s (bands at 46 k-points) on 16 vCPUs (AMD EPYC).", "Our DFT code, r²SCAN single point with band energies (20 atoms, 32 k-points, bands at 4 k-points): 26 s on 4 vCPUs (AMD EPYC).", "Our DFT code, HSE06 single point with band energies (20 atoms, 32 k-points, bands at 1 k-point): 2.2 min on 32 vCPUs (AMD EPYC).", "Our DFT code, r²SCAN DFPT Γ-point phonons, permittivity and Born charges with their ground state (20 atoms, 5×5×5 k-mesh, further k-points of its own for the field's response): 7.5 min on 16 vCPUs (AMD EPYC).", "pydefect, finite-size charge corrections, 14 runs: 2 to 3 s each on 4 vCPUs, summing to 36 s.", "Its runs, timed or not, include those on the perfect crystal, and any on an element, but not those behind its hull of competing phases."]}}